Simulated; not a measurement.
{"formula": "MnPtHfO6", "space_group": "P4_2nm", "property": "electronic permittivity and Born charges", "method": {"name": "HSE06 perturbation theory, with the ions held, on the structure from r²SCAN+U (U = 1.7 eV on Mn), in its magnetic order and averaged over that order's domains", "program": "dft", "known_error": "In our tests of HSE06 on 15 magnetic insulators, beside four in which it gave no value or didn't finish, the electronic permittivity was typically 6% from the measured one, and no crystal's mean error was much over 10%, except in two compounds of Eu, whose values were 20 and 51% too high."}, "notes": ["The indices and the reflectance, at normal incidence, hold well below the gap and above the vibrations, and the polarisability is by Clausius and Mossotti's relation. A single permittivity is a mean over directions, and the single index and the reflectance follow from the mean electronic permittivity. The principal indices are listed lowest first, and the birefringence is their spread.", "Tensors have x along a and y in the plane of a and b, and a Born tensor is that of the atom at its site's listed position, with a row for each direction of the field. An element's sites are numbered in the structure's order.", "The structure's stability wasn't tested in HSE06.", "The values leave out spin–orbit coupling.", "The remaining notes are on the crystal's structure and ground state.", "In our tests on oxides, the gap in r²SCAN with a U missed measured ones by 0.5 eV on average, and was about as often too wide as too narrow.", "r²SCAN+U can choose the wrong magnetic order, or give one to a crystal that really has none."], "caution": "Some of these results are doubtful; see the notes after them.", "structure": {"cell": {"a": 4.623, "c": 9.202}, "sites": [["Mn", "2a", 0, 0, 0], ["Pt", "2a", 0, 0, 0.3369], ["Hf", "2a", 0, 0, 0.6658], ["O", "4c", 0.1834, 0.1834, 0.1615], ["O", "4c", 0.1935, 0.1935, 0.8425], ["O", "4c", 0.208, 0.208, 0.5011]], "relaxed_in": "r²SCAN+U (U = 1.7 eV on Mn)", "starting_structure": "a calculated one from the Alexandria database"}, "values": {"electronic_permittivity": 6.56, "refractive_index": 2.56, "principal_refractive_indices": [2.5, 2.5, 2.681], "birefringence": 0.18, "reflectance_below_the_gap": 0.192, "electronic_polarisability_Å3_per_formula_unit": 15.3, "electronic_permittivity_tensor": [[6.25, 0, 0], [0, 6.25, 0], [0, 0, 7.19]], "born_charges_e": [{"site": "Mn", "mean": 4.88, "tensor": [[4.72, -1.08, 0], [-1.08, 4.72, 0], [0, 0, 5.21]]}, {"site": "Pt", "mean": 3.22, "tensor": [[3.0, -1.12, 0], [-1.12, 3.0, 0], [0, 0, 3.66]]}, {"site": "Hf", "mean": 6.14, "tensor": [[5.8, -0.78, 0], [-0.78, 5.8, 0], [0, 0, 6.81]]}, {"site": "O1", "mean": -2.35, "tensor": [[-2.07, -1.21, 0.02], [-1.21, -2.07, 0.02], [-0.16, -0.16, -2.91]]}, {"site": "O2", "mean": -2.44, "tensor": [[-2.38, -1.47, 0.25], [-1.47, -2.38, 0.25], [0.11, 0.11, -2.56]]}, {"site": "O3", "mean": -2.33, "tensor": [[-2.3, -1.45, 0.06], [-1.45, -2.3, 0.06], [-0.22, -0.22, -2.37]]}]}, "ground_state": {"method": "r²SCAN+U", "program": "dft", "energy_above_hull_meV_per_atom": 67, "magnetic_order": "antiferromagnetic"}, "notes_on_the_results": {"notes": ["Where the gap without exact exchange is narrow or closed, as it is here, HSE06's electronic permittivity can be far off."]}, "run_times": {"this_property": ["HSE06 single point (36 atoms, 24 k-points, spin-polarised): 2.9 min on 16 vCPUs (Intel Xeon).", "HSE06 DFPT permittivity and Born charges with their ground state (36 atoms, 24 k-points, further k-points of its own for the field's response, spin-polarised): 75 min on 32 vCPUs (Intel Xeon).", "Together these used 41 vCPU-hours."]}}